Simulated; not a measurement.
{"material": "amorphous In₂O₃ on monolayer WSe₂", "family": "amorphous insulators on monolayer channels", "design": {"channel": "WSe2", "host": "In", "guest": null, "share": 0.2, "nitrogen": 0}, "what": "one periodic stack of amorphous In₂O₃ and monolayer WSe₂, with two interfaces", "formula": "In56W12H8O88Se24", "method": "A stack is periodic, with one perfect trigonal prismatic sheet of 12 formula units between the two faces of a film of the insulator. The film was melted and quenched alone by the learned potential PET-MAD, with every mass set to 25 u, and four hydrogens on each face, which extra anions balance (two H₂O in an oxide). Restraints kept it within 21 Å, the anions apart, and each hydrogen on an anion near its face. That potential, with D3's dispersion, laid the sheet on the film and set the stack's height. Then r²SCAN+rVV10 relaxed its atoms for up to about eight steps at Γ, and r²SCAN at one other k-point lined up the sheet and the film's middle by the potentials at their atoms. The insulator's edges are medians over 6 cells of the glass alone, which PET-MAD quenched and r²SCAN relaxed. They are from PBE0 with 1/ε∞ of exact exchange, in one snapshot of PET-MAD's zero-point and 300 K vibrations. The sheet is cut from the 2H crystal, as r²SCAN+rVV10 relaxes that. Its edges are the free sheet's in HSE06, each moved as spin–orbit coupling moves r²SCAN's. The code is our DFT code, but for the crystal, the spin–orbit shifts and the glass's ε∞, which are VASP's.", "check_against_measurements": {"summary": "This method failed its check, against 20 barriers for holes by photoemission on MoS₂ and WS₂ of one or more layers. A change of insulator was 1.31 eV off (root mean square), where 0.5 was allowed and predicting no change gives 1.28. The values were 1.0 eV off, and the worst, one each of TiO₂ and ZnO, 2.5 eV. Three changes of channel on silica were 0.95 eV off, against 0.57. Six conduction edges by internal photoemission were from 0.4 eV too low to 1.4 eV too high. These figures are from before hydrogen was tethered to the anions in the melt. The channel's gap, which the barrier for electrons subtracts, is unchecked, as are the density, the permittivity and the bonds.", "properties": {}}, "caveats": ["The barriers rest on the dipoles of the film's faces, which the potential and the assumed amount of hydrogen set, and the standard errors leave that out. The potential feels no long-range field, and nothing keeps a film unpolarised. So a stack's barriers are for the film's middle, between faces whose own can differ by 2 eV. An insulator that is grown on a sheet may meet it quite differently, and its screening of the sheet's gap isn't included.", "A stack has a gap if r²SCAN gives it over 0.3 eV at its one k-point. The others are averaged in, and the mean is unsound if they are the majority.", "By our own rule, a cell is partly crystallised if its cations' strongest Bragg peak is over half a perfect crystal's. Glassy ones have 0.15 to 0.4 of it, and some lie between.", "The hybrid's gaps of these glasses can miss those of real films by about 2 eV either way. Silica's is 9.9 eV against a measured 8.9 (Afanas'ev and Stesmans, 2000).", "The quick quench leaves defects in some films, such as molecules of water, or silicon with under four anions."], "this_stack": {"electron_barrier_ev": -1.717, "hole_barrier_ev": 2.308, "r2scan_gap_at_one_k_point_ev": 0.924}, "mean_of_all_stacks": {"electron_barrier_ev": -1.745, "hole_barrier_ev": 2.335, "percent_with_a_gap": 100.0}, "partly_crystallised": false, "strongest_bragg_peak_of_the_cations": 0.253, "closest_pair_across_without_hydrogen": {"atoms": "Se–O", "angstrom": 2.95}, "hydrogens_on_no_anion": 0, "oxygens_with_two_or_more_hydrogens": 0, "quench_ps": 15.0, "structure_from_learned_potential": {"lattice_angstrom": [[11.424, 0.0, 0.0], [-5.712, 9.894, 0.0], [0.0, 0.0, 26.637]], "sites_fractional": [["W", 0.171, 0.6739, 0.0582], ["Se", 0.8374, 0.3412, 0.9966], ["Se", 0.8369, 0.3391, 0.1211], ["W", 0.3362, 0.0066, 0.0583], ["Se", 0.0032, 0.6726, 0.9961], ["Se", 0.0054, 0.6768, 0.1202], ["W", 0.1695, 0.1731, 0.0578], ["Se", 0.8361, 0.8397, 0.9954], ["Se", 0.8382, 0.8418, 0.1205], ["W", 0.3364, 0.508, 0.0582], ["Se", 0.0028, 0.1739, 0.9958], ["Se", 0.0032, 0.1731, 0.1205], ["W", 0.503, 0.84, 0.0583], ["Se", 0.1699, 0.5066, 0.9955], ["Se", 0.1697, 0.5074, 0.1209], ["W", 0.5026, 0.3391, 0.0594], ["Se", 0.1707, 0.0073, 0.9951], ["Se", 0.1699, 0.0074, 0.1205], ["W", 0.6699, 0.6754, 0.059], ["Se", 0.3384, 0.3408, 0.9964], ["Se", 0.3341, 0.3403, 0.1201], ["W", 0.8368, 0.0068, 0.0579], ["Se", 0.5039, 0.6738, 0.9958], ["Se", 0.5027, 0.6738, 0.1211], ["W", 0.6706, 0.1732, 0.0585], ["Se", 0.3368, 0.8404, 0.9956], ["Se", 0.3368, 0.8405, 0.1209], ["W", 0.8385, 0.507, 0.0593], ["Se", 0.5039, 0.1734, 0.9965], ["Se", 0.5033, 0.1719, 0.1211], ["W", 0.0043, 0.8417, 0.0575], ["Se", 0.6707, 0.5076, 0.9982], ["Se", 0.6708, 0.5076, 0.1211], ["W", 0.0038, 0.3406, 0.0584], ["Se", 0.6702, 0.0069, 0.9957], ["Se", 0.6704, 0.0064, 0.1206], ["In", 0.8696, 0.1073, 0.7258], ["O", 0.6911, 0.677, 0.2229], ["O", 0.2479, 0.4523, 0.6783], ["O", 0.1377, 0.6032, 0.5026], ["O", 0.4107, 0.1942, 0.4125], ["In", 0.3575, 0.3387, 0.5237], ["In", 0.9509, 0.9046, 0.6636], ["O", 0.3551, 0.531, 0.5308], ["O", 0.6933, 0.0633, 0.6108], ["O", 0.4755, 0.4436, 0.8121], ["In", 0.0792, 0.1913, 0.4485], ["O", 0.6021, 0.5362, 0.3951], ["In", 0.2262, 0.741, 0.3533], ["O", 0.8163, 0.5469, 0.8931], ["O", 0.5657, 0.6865, 0.3084], ["In", 0.1156, 0.3655, 0.8273], ["O", 0.9027, 0.5671, 0.7924], ["O", 0.628, 0.3371, 0.6525], ["In", 0.7075, 0.5435, 0.4608], ["O", 0.9201, 0.5178, 0.2123], ["In", 0.3534, 0.538, 0.6111], ["O", 0.8973, 0.4521, 0.3339], ["In", 0.0152, 0.6194, 0.8618], ["In", 0.9146, 0.8809, 0.8482], ["O", 0.0193, 0.289, 0.2761], ["O", 0.032, 0.3496, 0.4698], ["O", 0.2039, 0.0826, 0.6222], ["O", 0.3534, 0.1089, 0.8815], ["O", 0.6408, 0.9312, 0.5253], ["O", 0.5825, 0.0883, 0.4684], ["O", 0.717, 0.9961, 0.2856], ["O", 0.0499, 0.8127, 0.8833], ["O", 0.8886, 0.6994, 0.4095], ["O", 0.28, 0.3583, 0.453], ["O", 0.8629, 0.5608, 0.5091], ["In", 0.7044, 0.7679, 0.7471], ["O", 0.1594, 0.5461, 0.5999], ["In", 0.1497, 0.9828, 0.5558], ["In", 0.6791, 0.508, 0.8298], ["In", 0.0752, 0.488, 0.6727], ["O", 0.559, 0.4099, 0.5084], ["O", 0.6483, 0.4463, 0.2875], ["O", 0.7482, 0.7106, 0.8178], ["O", 0.1899, 0.3026, 0.8925], ["In", 0.6037, 0.21, 0.4089], ["O", 0.4053, 0.0274, 0.2617], ["O", 0.0989, 0.7947, 0.5973], ["In", 0.2247, 0.7398, 0.5578], ["In", 0.9388, 0.3741, 0.4007], ["O", 0.1848, 0.5817, 0.2956], ["In", 0.0211, 0.401, 0.5454], ["O", 0.7128, 0.1656, 0.7224], ["O", 0.5503, 0.358, 0.8912], ["In", 0.0258, 0.738, 0.7494], ["O", 0.8785, 0.4603, 0.6942], ["In", 0.5112, 0.0464, 0.7473], ["O", 0.1672, 0.6887, 0.703], ["O", 0.1135, 0.5762, 0.4044], ["In", 0.3739, 0.4323, 0.744], ["In", 0.2259, 0.9369, 0.8401], ["In", 0.8431, 0.0471, 0.5636], ["In", 0.8296, 0.362, 0.7656], ["In", 0.5714, 0.8764, 0.6483], ["O", 0.7983, 0.9583, 0.784], ["O", 0.0375, 0.0938, 0.6995], ["O", 0.3511, 0.0607, 0.7806], ["O", 0.5365, 0.7119, 0.6037], ["In", 0.5471, 0.7157, 0.5219], ["In", 0.5231, 0.7096, 0.3817], ["O", 0.7571, 0.9077, 0.6834], ["In", 0.2507, 0.5353, 0.4525], ["In", 0.981, 0.4443, 0.268], ["In", 0.406, 0.373, 0.3937], ["O", 0.318, 0.4835, 0.2445], ["O", 0.9415, 0.9767, 0.311], ["In", 0.4701, 0.232, 0.2876], ["In", 0.7748, 0.0727, 0.8421], ["In", 0.5127, 0.5175, 0.2639], ["O", 0.4429, 0.3195, 0.2211], ["O", 0.3926, 0.8581, 0.6033], ["O", 0.8345, 0.3448, 0.5772], ["O", 0.9603, 0.2749, 0.6723], ["O", 0.7508, 0.2141, 0.8903], ["In", 0.5139, 0.0254, 0.5448], ["In", 0.8938, 0.1269, 0.3282], ["O", 0.7219, 0.8686, 0.4041], ["O", 0.9203, 0.2479, 0.7919], ["O", 0.7285, 0.7214, 0.5004], ["O", 0.3277, 0.2607, 0.7002], ["In", 0.773, 0.5353, 0.3534], ["O", 0.4479, 0.7093, 0.4537], ["O", 0.8546, 0.726, 0.7085], ["In", 0.0353, 0.679, 0.4566], ["O", 0.8977, 0.0272, 0.8852], ["O", 0.0322, 0.2283, 0.575], ["In", 0.5417, 0.9909, 0.3061], ["In", 0.253, 0.8762, 0.6565], ["O", 0.2065, 0.2498, 0.7936], ["O", 0.5729, 0.0266, 0.8228], ["In", 0.7044, 0.0091, 0.4487], ["In", 0.7652, 0.2553, 0.6488], ["In", 0.8766, 0.7212, 0.5558], ["O", 0.1908, 0.7513, 0.8085], ["O", 0.6536, 0.3233, 0.8011], ["In", 0.6821, 0.3922, 0.5639], ["O", 0.059, 0.2698, 0.3748], ["O", 0.4361, 0.833, 0.3541], ["In", 0.2566, 0.0226, 0.4489], ["O", 0.2095, 0.1369, 0.5022], ["O", 0.8657, 0.7108, 0.3055], ["In", 0.5597, 0.182, 0.8594], ["In", 0.3427, 0.2795, 0.8545], ["O", 0.8939, 0.0475, 0.4836], ["O", 0.9207, 0.9165, 0.5872], ["O", 0.5725, 0.577, 0.7148], ["In", 0.8807, 0.8666, 0.4481], ["O", 0.026, 0.4498, 0.8709], ["In", 0.8108, 0.5955, 0.2386], ["O", 0.1792, 0.842, 0.4113], ["In", 0.7183, 0.5338, 0.6783], ["O", 0.3655, 0.3293, 0.3168], ["In", 0.7561, 0.8258, 0.2841], ["O", 0.7842, 0.1634, 0.3906], ["O", 0.35, 0.35, 0.602], ["O", 0.0691, 0.0129, 0.411], ["In", 0.198, 0.0923, 0.7448], ["O", 0.063, 0.9246, 0.7934], ["O", 0.4282, 0.0491, 0.6768], ["O", 0.177, 0.855, 0.3068], ["O", 0.7597, 0.4076, 0.4185], ["O", 0.1199, 0.9045, 0.7002], ["O", 0.3331, 0.518, 0.3749], ["O", 0.7418, 0.5775, 0.6026], ["O", 0.5089, 0.1929, 0.5707], ["O", 0.0204, 0.843, 0.4992], ["O", 0.586, 0.1808, 0.332], ["O", 0.4804, 0.8458, 0.7232], ["O", 0.2685, 0.5211, 0.7824], ["In", 0.418, 0.2106, 0.6397], ["O", 0.3016, 0.9381, 0.518], ["In", 0.1507, 0.2415, 0.6427], ["In", 0.0377, 0.8795, 0.3462], ["In", 0.2067, 0.3927, 0.3168], ["In", 0.3061, 0.7054, 0.7599], ["H", 0.284, 0.4131, 0.2193], ["H", 0.4957, 0.316, 0.1935], ["H", 0.3118, 0.9625, 0.2755], ["H", 0.2516, 0.6112, 0.269], ["H", 0.7867, 0.4626, 0.9102], ["H", 0.8349, 0.301, 0.886], ["H", 0.1123, 0.214, 0.8997], ["H", 0.5676, 0.3825, 0.9261]]}, "structure_after_r2scan": {"lattice_angstrom": [[11.424, 0.0, 0.0], [-5.712, 9.894, 0.0], [0.0, 0.0, 26.637]], "sites_fractional": [["W", 0.171, 0.6807, 0.0573], ["Se", 0.8385, 0.3489, 0.995], ["Se", 0.8381, 0.3463, 0.1202], ["W", 0.3365, 0.0135, 0.057], ["Se", 0.0042, 0.6797, 0.9946], ["Se", 0.0055, 0.6836, 0.1198], ["W", 0.1701, 0.1802, 0.0565], ["Se", 0.8369, 0.8469, 0.994], ["Se", 0.8393, 0.849, 0.12], ["W", 0.3377, 0.5153, 0.0571], ["Se", 0.003, 0.1807, 0.9941], ["Se", 0.0042, 0.1804, 0.1197], ["W", 0.5043, 0.8476, 0.0572], ["Se", 0.1711, 0.5142, 0.9942], ["Se", 0.1706, 0.5143, 0.1202], ["W", 0.5039, 0.3466, 0.0583], ["Se", 0.1708, 0.0141, 0.9935], ["Se", 0.1705, 0.0145, 0.1196], ["W", 0.6713, 0.6825, 0.0582], ["Se", 0.3395, 0.3483, 0.995], ["Se", 0.3347, 0.3472, 0.1192], ["W", 0.8378, 0.0138, 0.0568], ["Se", 0.5052, 0.6815, 0.9946], ["Se", 0.5039, 0.6813, 0.1205], ["W", 0.6723, 0.1804, 0.0572], ["Se", 0.3372, 0.8471, 0.9943], ["Se", 0.3375, 0.8477, 0.1199], ["W", 0.8393, 0.5143, 0.0582], ["Se", 0.505, 0.1802, 0.9952], ["Se", 0.5044, 0.1783, 0.1199], ["W", 0.0047, 0.8483, 0.0564], ["Se", 0.6716, 0.5154, 0.997], ["Se", 0.672, 0.5147, 0.1206], ["W", 0.0047, 0.3477, 0.0572], ["Se", 0.671, 0.0138, 0.9941], ["Se", 0.6717, 0.0137, 0.1199], ["In", 0.8688, 0.1056, 0.726], ["O", 0.6917, 0.6776, 0.2227], ["O", 0.2469, 0.4487, 0.6783], ["O", 0.1396, 0.6019, 0.5029], ["O", 0.4133, 0.1949, 0.4146], ["In", 0.3579, 0.3367, 0.5239], ["In", 0.9465, 0.9005, 0.6641], ["O", 0.3544, 0.5293, 0.5314], ["O", 0.6926, 0.0623, 0.6105], ["O", 0.4727, 0.4418, 0.812], ["In", 0.08, 0.1896, 0.4486], ["O", 0.6033, 0.5344, 0.3953], ["In", 0.2289, 0.7411, 0.3544], ["O", 0.8132, 0.5425, 0.8924], ["O", 0.5684, 0.6842, 0.309], ["In", 0.1135, 0.3614, 0.8272], ["O", 0.8999, 0.565, 0.7927], ["O", 0.6289, 0.3365, 0.6526], ["In", 0.7093, 0.5416, 0.4609], ["O", 0.9222, 0.5197, 0.2121], ["In", 0.3527, 0.5362, 0.6115], ["O", 0.8977, 0.4494, 0.334], ["In", 0.0123, 0.6158, 0.8625], ["In", 0.9118, 0.8763, 0.849], ["O", 0.0189, 0.2887, 0.277], ["O", 0.0323, 0.3474, 0.4704], ["O", 0.2065, 0.0803, 0.6227], ["O", 0.3525, 0.1062, 0.8804], ["O", 0.6416, 0.9278, 0.5257], ["O", 0.586, 0.0892, 0.4698], ["O", 0.7166, 0.9949, 0.286], ["O", 0.0462, 0.8093, 0.8836], ["O", 0.8911, 0.6984, 0.4095], ["O", 0.2808, 0.3569, 0.4532], ["O", 0.8644, 0.5586, 0.5095], ["In", 0.7006, 0.7657, 0.7475], ["O", 0.1584, 0.544, 0.6007], ["In", 0.1505, 0.9811, 0.5563], ["In", 0.676, 0.5053, 0.8297], ["In", 0.0756, 0.4861, 0.6739], ["O", 0.5607, 0.4132, 0.5098], ["O", 0.6491, 0.4455, 0.2872], ["O", 0.7434, 0.708, 0.8184], ["O", 0.1889, 0.3014, 0.8925], ["In", 0.6046, 0.2077, 0.4093], ["O", 0.4069, 0.0276, 0.2606], ["O", 0.0984, 0.7915, 0.5971], ["In", 0.2263, 0.7381, 0.5581], ["In", 0.9392, 0.372, 0.4009], ["O", 0.1852, 0.5824, 0.2964], ["In", 0.0216, 0.3999, 0.5457], ["O", 0.712, 0.1638, 0.7224], ["O", 0.5472, 0.3562, 0.8912], ["In", 0.0242, 0.7358, 0.7499], ["O", 0.8792, 0.4591, 0.6951], ["In", 0.511, 0.0446, 0.7478], ["O", 0.1675, 0.6873, 0.7037], ["O", 0.1136, 0.5736, 0.4047], ["In", 0.3708, 0.429, 0.7442], ["In", 0.2227, 0.9334, 0.8404], ["In", 0.8438, 0.0457, 0.5638], ["In", 0.8282, 0.3601, 0.7667], ["In", 0.5705, 0.8752, 0.6485], ["O", 0.7955, 0.9563, 0.7837], ["O", 0.0358, 0.0909, 0.6994], ["O", 0.3448, 0.0498, 0.7789], ["O", 0.5363, 0.7099, 0.604], ["In", 0.5483, 0.7123, 0.5222], ["In", 0.5245, 0.7081, 0.3817], ["O", 0.7557, 0.9061, 0.683], ["In", 0.2512, 0.5335, 0.4526], ["In", 0.983, 0.4457, 0.2676], ["In", 0.4067, 0.3716, 0.3937], ["O", 0.3175, 0.483, 0.2455], ["O", 0.9411, 0.9765, 0.311], ["In", 0.4712, 0.2322, 0.2865], ["In", 0.7741, 0.0711, 0.8423], ["In", 0.5128, 0.5171, 0.2633], ["O", 0.4435, 0.3219, 0.2211], ["O", 0.3928, 0.8561, 0.6041], ["O", 0.8339, 0.3421, 0.5771], ["O", 0.9602, 0.2729, 0.6721], ["O", 0.7502, 0.2124, 0.8903], ["In", 0.5158, 0.0247, 0.5458], ["In", 0.8933, 0.1261, 0.3283], ["O", 0.7235, 0.8668, 0.4046], ["O", 0.9189, 0.2454, 0.7915], ["O", 0.7308, 0.7198, 0.5007], ["O", 0.3273, 0.2573, 0.7006], ["In", 0.7742, 0.5338, 0.3529], ["O", 0.4497, 0.7063, 0.4539], ["O", 0.8512, 0.7235, 0.7099], ["In", 0.0369, 0.6772, 0.4567], ["O", 0.8969, 0.0254, 0.8849], ["O", 0.0333, 0.2267, 0.575], ["In", 0.5412, 0.9904, 0.3055], ["In", 0.252, 0.875, 0.6572], ["O", 0.2046, 0.2463, 0.7935], ["O", 0.5728, 0.0254, 0.8228], ["In", 0.7045, 0.0065, 0.449], ["In", 0.7661, 0.2543, 0.6492], ["In", 0.879, 0.7196, 0.5562], ["O", 0.1877, 0.7473, 0.8096], ["O", 0.6494, 0.3192, 0.8008], ["In", 0.6824, 0.3915, 0.5648], ["O", 0.0587, 0.2675, 0.3754], ["O", 0.4392, 0.8328, 0.3544], ["In", 0.2579, 0.0214, 0.4495], ["O", 0.2095, 0.1351, 0.5026], ["O", 0.8668, 0.7098, 0.3052], ["In", 0.5599, 0.1803, 0.8606], ["In", 0.3412, 0.2779, 0.8551], ["O", 0.895, 0.0459, 0.4837], ["O", 0.922, 0.9155, 0.5873], ["O", 0.5702, 0.574, 0.7151], ["In", 0.8827, 0.8652, 0.4483], ["O", 0.0224, 0.4454, 0.8698], ["In", 0.8105, 0.5948, 0.2378], ["O", 0.1866, 0.8396, 0.414], ["In", 0.7175, 0.532, 0.6795], ["O", 0.3628, 0.3239, 0.3174], ["In", 0.7564, 0.8255, 0.2834], ["O", 0.7834, 0.1612, 0.391], ["O", 0.3505, 0.3483, 0.6021], ["O", 0.0714, 0.0112, 0.411], ["In", 0.1954, 0.0885, 0.7449], ["O", 0.0597, 0.9211, 0.7935], ["O", 0.4298, 0.0468, 0.6766], ["O", 0.181, 0.8581, 0.3086], ["O", 0.7608, 0.406, 0.419], ["O", 0.1163, 0.9005, 0.6999], ["O", 0.334, 0.5168, 0.375], ["O", 0.746, 0.5774, 0.6038], ["O", 0.509, 0.1924, 0.5706], ["O", 0.0217, 0.8413, 0.4993], ["O", 0.5825, 0.1784, 0.3326], ["O", 0.4803, 0.8427, 0.7239], ["O", 0.2629, 0.517, 0.7812], ["In", 0.419, 0.2091, 0.6402], ["O", 0.3039, 0.9376, 0.5192], ["In", 0.1514, 0.2388, 0.643], ["In", 0.0362, 0.8787, 0.3455], ["In", 0.2069, 0.3915, 0.3172], ["In", 0.3051, 0.7048, 0.7612], ["H", 0.2819, 0.4133, 0.22], ["H", 0.4969, 0.3216, 0.1931], ["H", 0.3138, 0.9636, 0.2744], ["H", 0.2525, 0.6126, 0.2699], ["H", 0.7819, 0.4591, 0.9106], ["H", 0.8347, 0.2997, 0.887], ["H", 0.1112, 0.2132, 0.9005], ["H", 0.562, 0.3812, 0.9262]]}, "definitions": "The barrier for holes is the channel's valence edge less the insulator's, and that for electrons is the insulator's conduction edge less the channel's. By our own rule, the glass's valence edge passes over one filled level for every 20 anions, which in oxides usually puts it 0.2 to 0.7 eV under the highest, and with nitrogen can put it further. Its conduction edge passes over up to as many empty levels that are spread over fewer than ten atoms.", "run_times": ["r²SCAN and HSE06 on the channel in our DFT code, 2 runs (3 to 12 atoms): 24 to 45 s each on 16 vCPUs (AMD EPYC, Intel Xeon).", "melt, quench and vibrations of the glass with PET-MAD, 6 runs (115 atoms): 1,498 to 3,510 s each on 4 vCPUs (AMD EPYC, Intel Xeon).", "r²SCAN relaxation of the glass in our DFT code, 6 runs (115 atoms): 99 to 531 s each on 16 vCPUs (AMD EPYC, Intel Xeon).", "levels of the glass in our DFT code, once with HSE06 and twice with dielectric-dependent PBE0, 6 runs (115 atoms): 359 to 813 s each on 16 vCPUs (AMD EPYC, Intel Xeon).", "melt and quench of the film with PET-MAD, 16 runs (152 atoms): 2,346 to 2,869 s each on 4 vCPUs (AMD EPYC).", "relaxation of the sheet on the film with PET-MAD and D3, 16 runs (188 atoms): 472 to 1,259 s each on 4 vCPUs (AMD EPYC).", "r²SCAN+rVV10 relaxation of the stack in our DFT code, 16 runs (188 atoms): 84 to 374 s each on 16 vCPUs (AMD EPYC, Intel Xeon)."]}